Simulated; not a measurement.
{"formula": "Rb3NpO4(OH)2·3H2O", "space_group": "C2/c", "property": "refractive index and optical absorption", "method": {"name": "r²SCAN by independent particles, moved to HSE06's gap, without excitons, local fields, phonons or spin–orbit coupling", "program": "dft", "known_error": "In our tests on 54 crystals with direct gaps over 1.2 eV, it missed the refractive index measured below the gap by 3% on average, while Abbe numbers were about a quarter too high, and absorption near the edge was often only half the measured."}, "notes": ["The onsets share the error of HSE06's gap. In our three tests on gaps that end in an empty f level, HSE06 without spin–orbit coupling lay 0 to 1.1 eV above the measured optical gap.", "Coordinates of k are in the reciprocal axes of the conventional cell.", "The remaining notes are on the crystal's structure and ground state.", "Where empty 5f levels set the gap, that in r²SCAN can be far narrower than a hybrid functional's, and we haven't tested it against measurement.", "With spin–orbit coupling a gap in r²SCAN is usually too narrow, so it needn't be nearer the real one than the gap without."], "caution": "Some of these results are doubtful; see the notes after them.", "values": {"refractive_index_at_long_wavelengths": 1.65, "electronic_permittivity": 2.74, "refractive_index_at_589_nm": 1.68, "refractive_index_at_589_nm_by_polarisation": {"at 7° from a": 1.59, "along b": 1.7, "nearly perpendicular to the ab plane": 1.74}, "birefringence_at_long_wavelengths": 0.144, "birefringence_at_589_nm": 0.155, "abbe_number": 38, "onset_of_direct_absorption_at_1_per_μm_eV": 4.66, "onset_above_band_gap_eV": 0.83, "onset_of_direct_absorption_at_10_per_μm_eV": 4.85, "direct_absorption_at_589_nm_per_μm": 0, "efficiency_of_an_ideal_solar_cell_0.5_μm_thick_by_direct_absorption_percent": 0.0}, "structure": {"cell": {"a": 12.204, "b": 11.001, "c": 7.824, "beta": 92.11}, "sites": [["Rb", "4e", 0, 0.0612, 0.25], ["Rb", "8f", 0.2, 0.4081, 0.4575], ["Np", "4c", 0.25, 0.25, 0], ["O", "4e", 0, 0.5126, 0.25], ["O", "8f", 0.0744, 0.3458, 0.9959], ["O", "8f", 0.0766, 0.1764, 0.5715], ["O", "8f", 0.1872, 0.117, 0.876], ["O", "8f", 0.2211, 0.1745, 0.2079], ["H", "8f", 0.0179, 0.2388, 0.5568], ["H", "8f", 0.0299, 0.4313, 0.842], ["H", "8f", 0.0561, 0.3896, 0.0987], ["H", "8f", 0.1028, 0.1764, 0.6909]], "relaxed_in": "r²SCAN", "starting_structure": "a calculated one from the Materials Project"}, "ground_state": {"method": "r²SCAN", "program": "dft", "energy_above_hull_meV_per_atom": 0, "magnetic_order": "none"}, "notes_on_the_results": {"notes": ["Every transition is moved up by 1.92 eV, which makes the least direct gap 3.83 eV, as in HSE06. That is also its band gap.", "The transition across r²SCAN's least direct gap, at the zone-boundary point k = (0.5, 0.5, −0.5), is forbidden or nearly so: its Kane energy 2|p|²/m is under 0.01 eV. No transition at that point up to 3.0 eV higher has a mean Kane energy of 1 eV.", "Direct absorption that is under 1 per μm, but can still matter in a thick piece, begins at the least direct gap of 3.83 eV.", "The polarisations' onsets lie close together: their spread, from where one reaches 1 per μm to where all do, is 0.07 eV.", "Up to 11 eV, the mean ε₂, smoothed, has 10 peaks, of which the lowest in energy and the most prominent are 2.7 at 4.9 eV, 3.3 at 8.0 eV, 2.4 at 9.5 eV and 2.9 at 10.8 eV.", "The shift exceeds the gap that it corrects, so the strength of the absorption near the edge is uncertain. With an empty 5f shell, the real absorption can begin far under HSE06's gap. UO₃'s begins about 1 eV under it (Wei et al., Chem. Sci. 16, 6744, 2025), and uranyl salts absorb from 2.5 eV (Skrodzki et al., Sci. Rep. 8, 11629, 2018), though our HSE06 gives UO₂F₂ a gap of 5.0 eV. If p, d or f levels of Np form a band edge, spin–orbit coupling mixes them, which can brighten a weak or forbidden transition, though not one that parity forbids. r²SCAN misplaces the f levels of Np, so the transitions from or to them are unreliable.", "Spin–orbit coupling, which is left out, narrows the least direct gap by 0.42 eV, and may move the onsets by as much."]}, "run_times": {"this_property": ["HSE06 single point (42 atoms, 16 k-points): 3.9 min on 16 vCPUs (AMD EPYC).", "r²SCAN single point with independent-particle optics, 2 runs (42 atoms, 36 k-points): 24 s (1 k-point for the optics, 82 empty bands) and 5.0 min (141 empty bands) on 16 vCPUs (AMD EPYC).", "Together these used 2.5 vCPU-hours."]}}